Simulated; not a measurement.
{"formula": "Ir2HfSn", "space_group": "P6_3/mmc", "property": "Mössbauer parameters", "of": {"nucleus": "193Ir"}, "method": {"name": "r²SCAN", "program": "dft", "known_error": "These runs use's own PAW data, which differ from the ground state's."}, "notes": ["Spin–orbit coupling is left out, which can move the gradients at and beside Hf, Ir and Sn. In our tests it moved some heavy elements' by next to nothing, and Bi's in Bi₂Se₃ by over half."], "structure": {"cell": {"a": 4.377, "c": 8.693}, "sites": [["Hf", "2c", "1/3", "2/3", 0.25], ["Ir", "4f", "1/3", "2/3", 0.5967], ["Sn", "2a", 0, 0, 0]], "relaxed_in": "r²SCAN", "starting_structure": "a guess, made by putting other elements into a known structure and scaling its cell"}, "values": {"sites": {"Ir": {"isomer_shift_mm_per_s": 0.14, "quadrupole_splitting_mm_per_s": -3.83, "Vzz_1e21_V_per_m2": -24.8, "asymmetry": 0, "Vzz_axis": "along c (towards a neighbouring Ir)"}}}, "ground_state": {"method": "r²SCAN", "program": "dft", "energy_above_hull_meV_per_atom": 139, "magnetic_order": "none"}, "notes_on_the_results": {"notes": ["The parameters are for atoms at rest. Velocities are for the γ ray of 73 keV. The splitting has the sign of eQVzz, for the ground level's tabulated quadrupole moment Q of +751 mb (Stone, IAEA, INDC(NDS)-0833, 2021).", "By Löwdin's projections in the DFT code, Ir's d orbitals hold 8.12 electrons, and dxy + dx²−y² − (dxz + dyz)/2 − dz² is −0.06, with z along the axis of Vzz. These counts move charge from anions to cations, so they compare only between sites with like neighbours, and to about 0.03 electron. A positive imbalance makes Vzz more positive, but uneven p orbitals, which aren't counted, often outweigh it.", "The isomer shift is against Ir metal, from the density at the nucleus by a straight line that is fitted to the measured shifts of 7 sites. So few sites make the known error itself unsure, and five of them are complex ions, which we calculated in salts of our own choice."]}, "run_times": {"this_property": ["r²SCAN single point with electric field gradients (8 atoms, 3,610 k-points): 47 s on 4 vCPUs (Intel Xeon).", "r²SCAN single point with electric field gradients on a coarser k-mesh as a check (8 atoms, 1,800 k-points): 19 s on 4 vCPUs (Intel Xeon).", "r²SCAN single point (8 atoms, 726 k-points): 22 s on 4 vCPUs (AMD EPYC).", "Together these used 5.9 vCPU-minutes."]}}